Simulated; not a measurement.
{"formula": "YSc2Pt", "space_group": "Immm", "property": "plasma frequency and Fermi velocity", "method": {"name": "r²SCAN", "program": "The DFT code and BoltzTraP2 26.3.1", "known_error": "In our tests on 28 metals, its plasma frequencies missed the measured ones by 13% in the median and were mostly too high, most of all in the magnets Fe and FeSn, at 1.7 and 2.6 times the measured."}, "notes": ["BoltzTraP2 interpolated the bands from 980 irreducible k-points. The sums over the Fermi surface are at 300 K, without spin–orbit coupling. The plasma frequency is Drude's, unscreened. All electrons are taken to have one mean free path λ, which isn't calculated. Correlations that make electrons heavier are left out."], "structure": {"cell": {"a": 3.469, "b": 5.04, "c": 10.574}, "sites": [["Y", "2a", 0, 0, 0], ["Sc", "4j", 0.5, 0, 0.2978], ["Pt", "2c", 0.5, 0.5, 0]], "relaxed_in": "r²SCAN", "starting_structure": "a calculated one from the Alexandria database"}, "values": {"plasma_frequency_eV": 4.24, "rms_fermi_velocity_1e5_m_per_s": 3.82, "resistivity_times_mean_free_path_1e-16_ohm_m2": 11.6, "lowest_plasma_frequency_eV": 3.86, "highest_plasma_frequency_eV": 4.87, "resistivity_times_mean_free_path_along_best_axis_1e-16_ohm_m2": 10.9, "resistivity_times_mean_free_path_along_worst_axis_1e-16_ohm_m2": 13.4}, "ground_state": {"method": "r²SCAN", "program": "dft", "energy_above_hull_meV_per_atom": 102, "magnetic_order": "none"}, "notes_on_the_results": {"notes": ["The plasma frequency is 4.87 eV along a, 3.90 along c and 3.86 along b, with a root mean square of 4.24. On their own k-mesh, these sums have 1.09 states per eV and atom at the Fermi level.", "The resistivity times λ is 10.9 × 10⁻¹⁶ Ω m² along b, 10.9 along a and 13.4 along c, with a harmonic mean of 11.6."]}, "run_times": {"this_property": ["r²SCAN single point with band energies, 4 runs (4 atoms, 480 k-points): from 13 s (bands at 162 k-points) to 37 s (bands at 320 k-points) on 4 vCPUs (Intel Xeon), summing to 91 s.", "r²SCAN single point with band energies (4 atoms, 480 k-points, bands at 980 k-points): 10 s on 16 vCPUs (Intel Xeon).", "BoltzTraP2, band interpolation and Boltzmann transport, 3 runs (4 atoms, 5 bands): from 8 s (162 irreducible k-points) to 8 s (980 irreducible k-points) on 4 vCPUs (Intel Xeon), summing to 24 s.", "Together these used 10 vCPU-minutes."]}}